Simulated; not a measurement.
{"formula": "RbCaSbBr6", "space_group": "P312", "property": "orbital make-up of the electronic states", "method": {"name": "r²SCAN+rVV10, with Löwdin's projections of the states", "program": "our DFT code", "known_error": "In our tests on 61 crystals, our DFT code and VASP agreed within 0.05 eV on a centre and 1 point on a share nine times in ten, but another choice of orbitals often changes a share by 10 to 60% of itself, and typically moves a centre by 0.1 eV, or by 0.3 for an early metal's d and 0.7 for a metal's p."}, "notes": ["Our DFT code projects the states on free atoms' orbitals, made orthogonal by Löwdin's method, and our own script averages over energy, so counts and shares are approximate.", "A shell's centre is the mean energy of the middle 80% of its filled states, over all its element's atoms, and its marks are the means around their 10% and 90% points. Its count includes its share of the bonds, so a formally empty shell has one too.", "Energies are from the valence-band top, and states are counted down to −17 eV. A shell may have gaps between its marks, so its centre is a mean and needn't be a level. Weight in a distant band can pull a mark far out, and the centre too.", "The shares of the highest filled and the lowest empty state are means over any states that are degenerate with them. Those within 0.3 eV can differ, since a flatter band nearby can outweigh that state.", "The rest of the states lies in shells that aren't named, such as most elements' outer s, or in no orbital, as between the atoms. Most metals' empty p shells aren't projected on, so their neighbours' counts and shares take in part of that weight.", "The empty d shell of Ca is projected on for the shares, and not for the counts.", "The d shell of Ca is wide enough to take in part of the neighbours' states, so its weight in the filled states can be too high.", "These states are calculated without spin–orbit coupling, which would split Br 4p, Rb 4p and Sb 5p.", "The remaining notes are on the crystal's structure and ground state.", "The gap of a halide in r²SCAN+rVV10 is typically 25 to 35% too narrow, by our tests.", "With spin–orbit coupling a gap in r²SCAN+rVV10 is usually too narrow, so it needn't be nearer the real one than the gap without."], "structure": {"cell": {"a": 7.388, "c": 7.132}, "sites": [["Rb", "1a", 0, 0, 0], ["Ca", "1d", "1/3", "2/3", 0.5], ["Sb", "1f", "2/3", "1/3", 0.5], ["Br", "6l", 0.3784, 0.007, 0.731]], "relaxed_in": "r²SCAN+rVV10", "starting_structure": "a calculated one from the Alexandria database"}, "values": {"filled_shells": {"Rb 4p": {"electrons_per_atom": 6.0, "centre_eV": -9.57, "lower_mark_eV": -9.6, "upper_mark_eV": -9.5}, "Sb 5s": {"electrons_per_atom": 2.0, "centre_eV": -7.32, "lower_mark_eV": -11.1, "upper_mark_eV": -0.1}, "Sb 5p": {"electrons_per_atom": 2.1, "centre_eV": null, "lower_mark_eV": null, "upper_mark_eV": -3.3}, "Br 4p": {"electrons_per_atom": 5.5, "centre_eV": -1.73, "lower_mark_eV": -3.3, "upper_mark_eV": -0.9}}, "shares_within_0.3_eV_of_the_valence_band_top_percent": {"Br 4p": 77, "Sb 5s": 20, "Ca 3d": 2, "the rest": 1}, "shares_within_0.3_eV_of_the_conduction_band_bottom_percent": {"Sb 5p": 59, "Br 4p": 27, "Ca 3d": 2, "the rest": 12}, "shares_of_the_highest_filled_state_percent": {"Br 4p": 78, "Sb 5s": 20, "Ca 3d": 1, "the rest": 1}, "shares_of_the_lowest_empty_state_percent": {"Sb 5p": 60, "Br 4p": 25, "Ca 3d": 3, "the rest": 12}}, "ground_state": {"method": "r²SCAN+rVV10", "program": "our DFT code", "energy_above_hull_meV_per_atom": 32, "magnetic_order": "none"}, "notes_on_the_results": {"notes": ["Part of Sb 5p lies far down, among the s bands, which pull its lower mark down to −12.4 eV, and can pull its centre too, which comes out at −4.20 eV, so neither is given as a value.", "The highest energy at which Rb 4p holds most of the states is −9.50 eV, and the next band begins 1.00 eV above that."]}, "run_times": {"this_property": ["Our DFT code, r²SCAN+rVV10 single point with density of states, 2 runs (9 atoms, 4×4×4 k-mesh, 648-point k-mesh for the density of states): 43 to 49 s each on 16 vCPUs (Intel Xeon).", "Of these, the runs added for the analysis of the shells (methods run: r²SCAN+rVV10) used 13 vCPU-minutes.", "Of these, the runs added for the analysis of the band edges (methods run: r²SCAN+rVV10) used 11 vCPU-minutes.", "A calculation may also rest on runs that weren't added for it."]}}